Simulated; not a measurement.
{"formula": "Rb2Np3ZrO12", "space_group": "R-3m", "property": "electric field gradients and quadrupole couplings", "method": {"name": "r²SCAN+U (U = 1 eV on Np)", "program": "dft", "known_error": "In our tests on 74 crystals, none a known magnet or with a U, 83 quadrupole couplings lay typically 10% from the measured ones, but small ones can be far off, and in four salts with nearly degenerate d orbitals Fe's Mössbauer splittings were mostly 1.6 to 3 times too large."}, "notes": ["The gradients are for atoms at rest. Vzz is the tensor's principal value of largest size. A coupling is the size of eQVzz/h, for the isotope's tabulated quadrupole moment Q (Stone, IAEA, INDC(NDS)-0833, 2021). A site's number counts its element's sites in the structure's order.", "Spin–orbit coupling is left out, which can move the gradients at and beside Np. In our tests it moved some heavy elements' by next to nothing, and Bi's in Bi₂Se₃ by over half.", "The remaining notes are on the crystal's structure and ground state.", "The ground state's moments on neptunium are the spins alone, without the orbital moments that spin–orbit coupling brings. The real moments on neptunium, and their order, may be quite different, or they may vanish.", "With spin–orbit coupling a gap in r²SCAN+U is usually too narrow, so it needn't be nearer the real one than the gap without.", "r²SCAN+U can choose the wrong magnetic order, or give one to a crystal that really has none."], "caution": "The crystal's structure or ground state is in some doubt; see the notes after the results.", "structure": {"cell": {"a": 7.84, "c": 18.407}, "sites": [["Rb", "6c", 0, 0, 0.3733], ["Np", "9d", 0.5, 0, 0.5], ["Zr", "3a", 0, 0, 0], ["O", "18h", 0.1283, 0.8717, 0.1901], ["O", "18h", 0.1278, 0.8722, 0.9371]], "relaxed_in": "r²SCAN+U (U = 1 eV on Np)", "starting_structure": "a calculated one from the Alexandria database"}, "values": {"sites": {"Rb": {"Vzz_1e21_V_per_m2": 0.069, "asymmetry": 0.03, "Vzz_axis": "along c", "isotope": "87Rb", "quadrupole_coupling_size_MHz": 0.222, "highest_NQR_line_MHz": 0.111}, "Np": {"Vzz_1e21_V_per_m2": null}, "Zr": {"Vzz_1e21_V_per_m2": 1.68, "asymmetry": 0.01, "isotope": "91Zr", "quadrupole_coupling_size_MHz": 7.16, "highest_NQR_line_MHz": 2.15}, "O1": {"Vzz_1e21_V_per_m2": 3.61, "asymmetry": 0.64, "isotope": "17O", "quadrupole_coupling_size_MHz": 2.23, "highest_NQR_line_MHz": 0.626}, "O2": {"Vzz_1e21_V_per_m2": 3.35, "asymmetry": 0.29, "isotope": "17O", "quadrupole_coupling_size_MHz": 2.08, "highest_NQR_line_MHz": 0.613}}}, "ground_state": {"method": "r²SCAN+U", "program": "dft", "energy_above_hull_meV_per_atom": 44, "magnetic_order": "antiferromagnetic", "kind_of_order_is_decided_in_this_method": false}, "notes_on_the_results": {"notes": ["In 10²¹ V/m², Vzz comes out as +16.2 (asymmetry 0.67) at Np. That isn't given as a value, since the f shell may be partly filled, and this calculation can't be relied on for which of its orbitals are filled.", "The gradients are those of the magnetic state, whose order, uneven filling of the orbitals or slight distortion can give a site a gradient or an asymmetry that the structure's symmetry forbids. Where it makes a site's atoms differ, the largest is given. Vzz runs from +15.3 to +16.2 at Np and from +3.40 to +3.61 at O1. An NQR line leaves out the hyperfine field of that order, which would split it.", "The remaining notes are on the crystal's structure and ground state.", "The magnetic order is undecided, since the lowest states are too close to rank with confidence.", "The electrons with a U may settle in several states, and this is the lowest that a search found in this cell.", "The ground state's band edges weren't searched for again with spin–orbit coupling, so its gap with that may be too wide."]}, "run_times": {"this_property": ["r²SCAN+U single point with electric field gradients (36 atoms, 64 k-points, spin-polarised): 2.0 min on 16 vCPUs (Intel Xeon)."]}}